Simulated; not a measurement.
{"formula": "CdGa4P4S", "space_group": "R3m", "property": "point defect", "of": {"defect": "P vacancy", "site": ["P", "3a", 0, 0, 0.0516]}, "method": {"name": "HSE06 supercell at one k-point, with the atoms held where r²SCAN left them after a search in PBEsol, and corrected for its size", "program": "VASP 6.6.1, with our DFT code for the band gap and the permittivities, and pydefect 0.10.1 for the correction", "known_error": "Seven anion vacancies' levels were 0.5 eV from measured ones on average."}, "notes": ["Only the nearest neighbours are listed, so longer bonds may be left out.", "The remaining notes are on the crystal's structure and ground state.", "The gap in r²SCAN is typically 20 to 30% too narrow, by our tests."], "caution": "Some of these results are doubtful; see the notes after them.", "values": {"host_band_gap_eV": 2.36, "stable_charges": [3, 1, 0, -1], "further_charges_may_be_stable": true, "transition_levels": [{"charges": "+3/+1", "above_valence_band_eV": 0.32, "below_conduction_band_eV": 2.04}, {"charges": "+1/0", "above_valence_band_eV": 1.31, "below_conduction_band_eV": 1.05}, {"charges": "0/-1", "above_valence_band_eV": 1.43, "below_conduction_band_eV": 0.93}]}, "structure": {"cell": {"a": 3.885, "c": 48.454}, "sites": [["Cd", "3a", 0, 0, 0], ["Ga", "3a", 0, 0, 0.1969], ["Ga", "3a", 0, 0, 0.4007], ["Ga", "3a", 0, 0, 0.5947], ["Ga", "3a", 0, 0, 0.7988], ["P", "3a", 0, 0, 0.0516], ["P", "3a", 0, 0, 0.2459], ["P", "3a", 0, 0, 0.4497], ["P", "3a", 0, 0, 0.8478], ["S", "3a", 0, 0, 0.6421]], "relaxed_in": "r²SCAN", "starting_structure": "a calculated one, made by putting other elements into a structure from the Materials Project or the Crystallography Open Database and relaxing it with the learned potential PET-OMat"}, "ground_state": {"method": "r²SCAN", "program": "our DFT code", "energy_above_hull_meV_per_atom": 21, "magnetic_order": "none"}, "notes_on_the_results": {"notes": ["Charges from +3 to −3 were calculated, in a supercell of 70 atoms whose images lie 10.3 Å apart. There, at one mean-value k-point, away from Γ, VASP relaxed 21 defect structures with PBEsol, and then, with r²SCAN, the best at each charge that the defect held. A relaxation stops, often at its first step in the second functional, once it is predicted to gain under 4 meV more in the first or 8 meV in the second, and that gain is counted. One that runs out of steps may have up to 50 meV left. The size correction (after Kumagai and Oba) uses a static permittivity of 11.1 to 11.2 by axis. Of three sites it is on the one that is lowest at a charge of +3, by 0.84 and 0.98 eV in PBEsol. Its other charges were started only there, and on another site its levels may differ. Of the four sites that P has, only three were calculated.", "VASP then ran HSE06 on seven of the defect's structures and on the perfect cell, with the atoms held. Those are the states that were stable in r²SCAN or might become so, and the hybrid hasn't tested any other charge. The valence-band top is the perfect cell's highest level, moved by r²SCAN's step from its k-point to the true top, and the gap of 2.4 eV is HSE06's by our DFT code.", "As the Fermi level rises through the gap, the defect's charge seems to go from +3 to +1, then 0, then −1. (+3/+1) lies 0.32 eV above the valence-band top and 2.04 eV below the conduction-band bottom. It takes more than one electron at once (negative U), and there the charge +2 lies 0.30 eV higher. (+1/0) lies 1.31 eV above the valence-band top and 1.05 eV below the conduction-band bottom. (0/−1) lies 1.43 eV above the valence-band top and 0.93 eV below the conduction-band bottom.", "Counting from the valence-band top, the study from r²SCAN's energies, in the same gap, has (+3/+1) at 0.20 eV; (+1/0) at 1.16 eV; (0/−1) at 1.36 eV; (−1/−2) at 2.22 eV.", "At a charge of +3, its 3 nearest Ga (at first 2.37 Å away) move about 0.55 Å outwards, and its nearest Cd (at first 2.50 Å away) moves about 0.85 Å outwards. At a charge of +1, its 3 nearest Ga (at first 2.37 Å away) move by up to 0.3 Å outwards, and its nearest Cd (at first 2.50 Å away) moves about 0.9 Å inwards. At a charge of 0, with one unpaired electron and 49% of the atoms' spin on two Ga, one Cd atom nearby moves 1.3 Å towards the site, and then has 3 Ga at 2.86 to 3.26 Å and 3 S at 3.03 to 3.15 Å. At a charge of −1, one Cd atom nearby moves 1.0 Å towards the site, and then has 1 Ga at 2.72 Å and 3 S at 2.75 to 3.09 Å.", "The study in r²SCAN has these doubts, which the hybrid hasn't tested. With the Fermi level at the valence-band top, S on P's site and a distant vacancy of S together cost 1.1 eV less, so there this vacancy may turn into such a pair. A separate search, for the crystal's doping limits, found this defect lower, with a formation energy at the valence-band top of 5.62 eV at a charge of −2 and 6.99 eV at −3, though perhaps on another site. So a stable charge or a level may be missing or wrong here.", "The charge 0 is stable by only 0.06 eV, which is within this method's error, so it may not be stable at all."]}, "run_times": {"this_property": ["Our DFT code, r²SCAN single point (10 atoms, 49 k-points): 6 s on 4 vCPUs (Intel Xeon Platinum 8375C).", "Our DFT code, HSE06 single point with band energies (10 atoms, 49 k-points, bands at 1 k-point): 39 s on 16 vCPUs (AMD EPYC).", "Our DFT code, r²SCAN single point with band energies (10 atoms, 121 k-points, bands at 4 k-points): 23 s on 4 vCPUs (Intel Xeon Platinum 8259CL).", "Our DFT code, r²SCAN DFPT Γ-point phonons, permittivity and Born charges with their ground state (10 atoms, 100 k-points, 675-point k-mesh for the density and further k-points of its own for the field's response): 76 s on 16 vCPUs (Intel Xeon).", "pydefect, finite-size charge corrections, 30 runs: 2 to 3 s each on 4 vCPUs (AMD EPYC), summing to 79 s.", "Its runs, timed or not, include those on the perfect crystal, and the semilocal search for the defect's structures."]}}